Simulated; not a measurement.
{"material": "amorphous SiO₂/largely crystalline HfO₂ with an oxide layer of 50% Sn and 50% Te", "family": "dipole layers between amorphous silica and largely crystalline hafnia", "design": {"dopant": "Sn", "codopant": "Te", "share": 50}, "added_cations_1e14_per_cm2": {"Sn": 3.63, "Te": 3.63}, "method": "Learned potentials made this structure. NEP89 quenched the two films, and PET-MAD relaxed them, and then, with every mass set to 25 u, melted the middle of the stack at 5000 K, held it at 3200 K for 4.5 ps, cooled it to 1400 K in 9 ps and then to 100 K, and relaxed it. r²SCAN at 500 eV (PAW, Γ point, dipole correction) then relaxed it for up to 12 steps, towards 0.12 eV/Å. Atoms tagged 0 stayed where the potentials put them, and those tagged 2 moved as one body. The undoped stacks' and crystalline oxides' values were calculated beforehand in the DFT code, with the same PAW files. A threshold shift is the vacuum step of a blank, which is the same stack with a layer of HfO₂, less this stack's.", "check_against_measurements": "This method missed its check: for six elements, differences between mean shifts were 0.32 V off, where 0.25 was allowed and predicting no change gives 0.44. That supports a large change's direction, and not its size. The other quantities are unchecked. No measured shift was compared for Sn. No measured shift was compared for Te.", "limits": "There is no silicon channel, gate metal or fixed charge, and the layer was put at the interface by hand. The potentials have no explicit long-range electrostatics. PET-MAD's energies favour large dipoles more than r²SCAN's do, so it probably exaggerates differences between layers. The slab's free faces can set its gap. The melt's height is fixed by an assumed volume for each oxide, which the added thickness mostly repeats.", "note": "This is one small glass. Its step scatters from glass to glass by 0.6 to 1.2 V, depending on the layer, so only the mean of many is a prediction. A state's shares are as the DFT code divides it among the atoms, and another division would give other shares.", "zero_of_the_shifts": "The blank only adds HfO₂ to HfO₂, which should shift nothing, yet its vacuum step lies 0.26 ± 0.05 V from that of the stack with no layer, for an unknown cause. So the zero of these shifts is unsure by about that much, and those from the blank were mostly more negative than the measured ones.", "threshold_shift_of_all_cells_V": {"mean": -0.39, "standard_error": 0.078, "cells": 126, "mean_from_the_stack_with_no_layer": -0.134}, "r2SCAN": {"vacuum_step_hafnia_less_silica_eV": -0.872, "slab_gap_eV": 2.974, "highest_filled_state_shares": {"Si": 0.0, "O": 0.95, "Hf": 0.05, "Te": 0.0, "Sn": 0.0}, "lowest_empty_state_shares": {"Si": 0.01, "O": 0.55, "Hf": 0.1, "Te": 0.05, "Sn": 0.3}, "threshold_shift_V": -0.09, "largest_force_left_eV_per_angstrom": 0.419, "dopants": {"Sn": {"effective_coordination_number": 4.85, "oxygen_bond_angstrom": 2.019, "share_of_its_oxygens_on_Si": 0.11, "share_of_its_oxygens_on_Hf": 0.58}, "Te": {"effective_coordination_number": 3.43, "oxygen_bond_angstrom": 1.925, "share_of_its_oxygens_on_Si": 0.43, "share_of_its_oxygens_on_Hf": 0.21}}, "Si_O_Si_bridges": 43, "oxygens_on_one_Si": 10, "O_O_bonds": 0}, "structure_from_the_learned_potentials": {"cell_angstrom": [10.5, 10.5, 29.0], "elements": "Si O Si O O Si Si O Si O O O O Si O Si O O O O Si O Si O O Si Si Si O O O O Si O O Si O O O Si O O O Si O Si O O O O O O O Si Si O O O O O O O Si Si Si O Si O O Si O O Hf Hf Hf Hf Hf O O O Hf Hf O Hf Hf O O O O O O Hf O O O O O O Hf Hf O Hf O O O O O O Hf O O O Hf O Hf O Hf Hf O O O O O Hf O Hf O O O O O Hf Hf O Hf Hf O O O O O O O O O Te Sn Sn O O O O Sn O O Te O O O Sn O O Te Te O O O O", "tags": "111100101001000000000101111000010101001010100010101100110001111111110011222122222111221121121212111112121112121222121121221212121221122121112122111111111111111111111111", "positions_angstrom": [[7.027, 4.772, 8.754], [0.933, 5.748, 17.96], [0.085, 1.688, 10.883], [0.466, 8.658, 10.044], [0.617, 8.298, 5.492], [5.634, 7.336, 8.172], [5.343, 4.153, 10.952], [6.863, 6.361, 8.622], [9.968, 7.535, 10.646], [8.092, 10.269, 7.568], [0.619, 5.64, 5.628], [4.841, 8.007, 9.389], [3.835, 1.949, 5.002], [0.667, 4.243, 6.458], [4.625, 6.351, 7.346], [8.202, 0.136, 5.974], [4.425, 3.103, 7.243], [7.179, 9.641, 5.162], [0.771, 4.534, 8.056], [8.822, 2.155, 8.202], [4.677, 1.736, 8.082], [5.669, 4.128, 9.368], [8.435, 2.931, 6.836], [2.15, 10.402, 9.908], [7.892, 6.919, 13.54], [3.32, 6.05, 11.494], [2.99, 2.306, 10.752], [1.352, 7.004, 6.088], [7.817, 1.752, 5.851], [5.42, 7.312, 5.0], [9.778, 3.491, 6.136], [8.881, 4.838, 12.241], [3.579, 0.453, 5.645], [6.25, 8.669, 11.468], [2.006, 3.444, 6.025], [4.754, 8.532, 10.908], [9.753, 10.49, 5.493], [1.272, 7.04, 7.721], [3.537, 7.663, 11.61], [5.799, 8.831, 5.566], [4.185, 9.989, 11.247], [2.869, 7.014, 5.539], [10.269, 0.729, 9.592], [7.788, 0.97, 8.617], [6.238, 1.427, 8.406], [0.658, 9.84, 5.99], [8.212, 4.426, 9.777], [2.009, 0.063, 5.435], [4.235, 6.607, 15.031], [0.725, 9.852, 7.599], [7.679, 0.183, 10.119], [3.92, 3.491, 11.33], [3.978, 0.544, 7.223], [3.627, 3.347, 5.847], [3.085, 5.472, 14.63], [1.618, 5.711, 15.288], [5.976, 8.555, 7.16], [4.214, 4.76, 5.248], [7.401, 4.099, 7.358], [10.271, 6.238, 9.74], [8.511, 8.167, 10.504], [3.811, 1.867, 9.442], [8.251, 3.787, 11.251], [1.134, 5.891, 8.935], [7.692, 9.404, 11.2], [4.921, 5.675, 11.306], [0.735, 10.004, 9.191], [3.899, 3.26, 18.323], [4.566, 9.791, 5.084], [4.319, 6.324, 5.744], [9.227, 2.491, 11.244], [2.333, 5.791, 10.131], [6.876, 4.608, 22.468], [9.463, 2.854, 23.566], [4.213, 9.857, 23.559], [2.659, 4.838, 18.806], [9.465, 9.854, 23.564], [8.316, 1.108, 23.992], [5.467, 6.355, 21.983], [2.745, 6.356, 22.179], [1.629, 4.607, 22.47], [5.34, 6.219, 19.897], [1.394, 4.948, 20.334], [2.533, 1.485, 18.742], [9.462, 6.353, 23.566], [5.507, 4.61, 23.943], [2.242, 8.28, 16.239], [8.824, 5.957, 19.116], [0.256, 8.109, 23.932], [6.322, 8.066, 20.293], [2.995, 1.384, 12.121], [1.629, 8.108, 22.463], [10.025, 8.065, 17.803], [8.315, 4.607, 23.994], [4.575, 9.172, 18.168], [0.256, 4.603, 23.94], [0.015, 2.246, 15.852], [1.482, 0.944, 20.364], [5.579, 9.925, 19.722], [4.845, 2.984, 16.414], [6.736, 1.212, 20.269], [6.878, 8.102, 22.464], [6.378, 2.793, 18.194], [2.742, 2.859, 22.183], [9.663, 0.429, 18.888], [9.395, 10.13, 15.3], [9.33, 8.307, 20.174], [0.218, 2.849, 21.984], [5.247, 2.907, 19.906], [7.997, 6.353, 22.172], [8.997, 3.153, 18.604], [5.463, 2.865, 21.983], [6.879, 1.107, 22.465], [2.742, 9.858, 22.171], [0.436, 9.751, 19.778], [5.505, 1.109, 23.931], [8.007, 1.298, 18.546], [8.162, 7.978, 18.556], [8.316, 8.1, 23.992], [6.611, 4.605, 20.141], [7.992, 2.859, 22.178], [3.066, 8.111, 23.99], [1.838, 10.227, 18.144], [4.213, 2.859, 23.569], [1.474, 8.006, 20.255], [1.627, 1.107, 22.465], [6.599, 6.503, 18.288], [3.066, 1.106, 23.99], [6.473, 9.826, 14.933], [0.215, 9.858, 21.979], [5.507, 8.108, 23.936], [0.71, 7.193, 16.4], [7.614, 4.603, 18.066], [3.065, 4.61, 24.0], [4.214, 6.358, 23.568], [0.096, 6.532, 19.87], [5.465, 9.853, 21.976], [10.39, 7.212, 12.194], [6.103, 4.674, 16.531], [3.774, 10.068, 14.697], [0.222, 6.352, 21.986], [1.502, 3.151, 18.153], [0.256, 1.102, 23.938], [7.989, 9.854, 22.182], [9.933, 7.636, 14.896], [5.301, 0.34, 13.887], [8.116, 8.691, 14.54], [3.334, 9.784, 16.728], [5.562, 1.911, 14.906], [1.399, 2.64, 10.52], [7.206, 9.843, 18.51], [4.064, 4.666, 20.326], [10.399, 3.732, 17.24], [8.21, 9.754, 12.694], [6.667, 3.511, 11.677], [8.991, 1.432, 15.034], [4.077, 6.227, 18.204], [7.903, 1.569, 16.54], [2.845, 5.519, 12.974], [5.554, 6.623, 16.5], [0.499, 0.665, 12.069], [3.682, 1.243, 16.937], [9.585, 6.077, 13.568], [2.273, 10.135, 11.845], [7.27, 7.727, 16.265], [4.231, 1.092, 19.808], [8.989, 4.879, 16.534], [3.632, 4.066, 15.292]]}, "structure_after_r2SCAN": {"cell_angstrom": [10.5, 10.5, 29.0], "elements": "Si O Si O O Si Si O Si O O O O Si O Si O O O O Si O Si O O Si Si Si O O O O Si O O Si O O O Si O O O Si O Si O O O O O O O Si Si O O O O O O O Si Si Si O Si O O Si O O Hf Hf Hf Hf Hf O O O Hf Hf O Hf Hf O O O O O O Hf O O O O O O Hf Hf O Hf O O O O O O Hf O O O Hf O Hf O Hf Hf O O O O O Hf O Hf O O O O O Hf Hf O Hf Hf O O O O O O O O O Te Sn Sn O O O O Sn O O Te O O O Sn O O Te Te O O O O", "tags": "111100101001000000000101111000010101001010100010101100110001111111110011222122222111221121121212111112121112121222121121221212121221122121112122111111111111111111111111", "positions_angstrom": [[7.047, 4.779, 8.759], [1.327, 7.144, 17.729], [0.101, 1.78, 10.868], [0.363, 8.696, 9.977], [0.617, 8.298, 5.492], [5.634, 7.336, 8.172], [5.342, 4.243, 10.931], [6.863, 6.361, 8.622], [9.865, 7.55, 10.503], [8.092, 10.269, 7.568], [0.619, 5.64, 5.628], [4.94, 8.105, 9.392], [3.835, 1.949, 5.002], [0.667, 4.243, 6.458], [4.625, 6.351, 7.346], [8.202, 0.136, 5.974], [4.425, 3.103, 7.243], [7.179, 9.641, 5.162], [0.771, 4.534, 8.056], [8.822, 2.155, 8.202], [4.677, 1.736, 8.082], [5.684, 4.136, 9.357], [8.435, 2.931, 6.836], [2.151, 10.368, 9.924], [7.824, 7.242, 13.552], [3.311, 6.2, 11.364], [2.989, 2.404, 10.725], [1.352, 7.004, 6.088], [7.817, 1.752, 5.851], [5.42, 7.312, 5.0], [9.778, 3.491, 6.136], [8.779, 4.908, 12.405], [3.579, 0.453, 5.645], [6.28, 8.81, 11.513], [2.006, 3.444, 6.025], [4.794, 8.677, 10.893], [9.753, 10.49, 5.493], [1.272, 7.04, 7.721], [3.533, 7.805, 11.478], [5.799, 8.831, 5.566], [4.22, 10.13, 11.263], [2.869, 7.014, 5.539], [10.3, 0.798, 9.591], [7.788, 0.97, 8.617], [6.238, 1.427, 8.406], [0.658, 9.84, 5.99], [8.213, 4.487, 9.82], [2.009, 0.063, 5.435], [4.247, 7.279, 14.57], [0.725, 9.852, 7.599], [7.687, 0.224, 10.072], [3.925, 3.578, 11.312], [3.978, 0.544, 7.223], [3.627, 3.347, 5.847], [3.092, 6.109, 14.421], [1.676, 6.495, 15.106], [5.976, 8.555, 7.16], [4.214, 4.76, 5.248], [7.401, 4.099, 7.358], [10.233, 6.236, 9.656], [8.382, 8.113, 10.243], [3.808, 1.893, 9.442], [8.257, 3.898, 11.318], [1.115, 5.901, 8.902], [7.728, 9.392, 11.027], [4.904, 5.778, 11.211], [0.725, 10.039, 9.188], [4.022, 4.219, 17.957], [4.566, 9.791, 5.084], [4.319, 6.324, 5.744], [9.257, 2.602, 11.262], [2.333, 5.854, 10.05], [7.04, 5.684, 22.061], [9.627, 3.931, 23.159], [4.377, 10.933, 23.152], [2.776, 5.862, 18.356], [9.629, 10.93, 23.157], [8.48, 2.184, 23.585], [5.631, 7.432, 21.576], [2.909, 7.433, 21.772], [1.793, 5.684, 22.063], [5.524, 7.276, 19.445], [1.56, 5.952, 19.926], [2.694, 2.517, 18.333], [9.626, 7.43, 23.159], [5.671, 5.687, 23.536], [2.282, 9.362, 15.672], [9.006, 6.97, 18.77], [0.42, 9.186, 23.525], [6.55, 9.091, 19.902], [2.978, 1.496, 12.099], [1.793, 9.184, 22.056], [9.963, 9.023, 17.222], [8.479, 5.684, 23.587], [4.572, 10.047, 18.036], [0.42, 5.679, 23.533], [0.079, 2.851, 15.348], [1.614, 2.055, 19.941], [5.682, 10.954, 19.395], [5.102, 3.806, 16.119], [6.887, 2.235, 19.88], [7.042, 9.179, 22.057], [6.527, 3.764, 17.827], [2.906, 3.936, 21.775], [9.777, 1.382, 18.404], [9.46, 10.743, 15.024], [9.517, 9.368, 19.742], [0.382, 3.926, 21.577], [5.381, 3.948, 19.525], [8.161, 7.43, 21.765], [9.132, 4.048, 18.212], [5.627, 3.942, 21.576], [7.043, 2.184, 22.057], [2.906, 10.934, 21.764], [0.596, 10.841, 19.409], [5.669, 2.185, 23.524], [8.094, 2.226, 18.132], [8.284, 9.009, 18.231], [8.48, 9.177, 23.585], [6.773, 5.652, 19.722], [8.156, 3.935, 21.771], [3.23, 9.187, 23.582], [1.961, 11.246, 17.764], [4.377, 3.935, 23.162], [1.622, 9.117, 19.877], [1.791, 2.183, 22.058], [6.796, 7.497, 17.823], [3.23, 2.182, 23.583], [7.099, 11.094, 14.125], [0.379, 10.935, 21.572], [5.671, 9.184, 23.528], [0.84, 8.159, 16.015], [7.833, 5.609, 17.728], [3.229, 5.687, 23.592], [4.378, 7.434, 23.161], [0.295, 7.576, 19.489], [5.629, 10.929, 21.569], [10.256, 7.253, 12.039], [6.337, 5.561, 16.137], [4.35, 10.669, 14.608], [0.386, 7.429, 21.578], [1.617, 4.192, 17.641], [0.42, 2.179, 23.531], [8.153, 10.931, 21.775], [9.988, 8.194, 14.507], [5.428, 1.229, 13.5], [8.234, 9.243, 14.212], [3.488, 10.645, 16.485], [5.617, 2.821, 14.47], [1.407, 2.73, 10.471], [7.237, 10.84, 18.078], [4.229, 5.753, 19.863], [10.428, 4.278, 16.685], [8.577, 9.773, 12.324], [6.649, 3.59, 11.684], [8.988, 1.978, 14.578], [4.289, 7.174, 17.69], [7.996, 2.465, 16.092], [2.778, 5.759, 12.831], [5.595, 7.406, 16.015], [0.552, 0.774, 12.055], [3.946, 2.092, 16.637], [9.483, 6.383, 13.578], [2.3, 10.23, 11.856], [6.964, 8.825, 15.718], [4.364, 2.133, 19.46], [9.275, 5.785, 16.239], [3.691, 4.83, 15.236]]}, "run_times": ["melt and quench of 2 cells with the learned potential PET-MAD, 64 runs (168 atoms): 2,907 to 5,144 s each on 4 vCPUs (AMD EPYC).", "r²SCAN relaxation, 128 runs (168 atoms): 144 to 926 s each on 16 vCPUs (AMD EPYC, Intel Xeon).", "HSE06 single point, 4 runs (168 atoms): 432 to 620 s each on 16 vCPUs (AMD EPYC)."]}